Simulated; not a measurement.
{"formula": "La2ZnIrO6", "space_group": "R-3", "property": "effective masses", "method": {"name": "r²SCAN without spin–orbit coupling or phonons, as the bare bands' conductivity masses, averaged over each edge's carriers at 300 K", "program": "The DFT code and BoltzTraP2 26.3.1", "known_error": "Our tests don't cover masses that fail their checks, or that are from a gap under 0.1 eV."}, "notes": ["Carrier masses, by BoltzTraP2 on the DFT code's bands in r²SCAN without spin–orbit coupling, whose gap is 0.08 eV. They are averaged over the carriers in all of a band edge's valleys at 300 K, with one relaxation time, and over magnetic domains. Below, k is in the reciprocal axes of the conventional cell. The figures in these notes are only a guide, and aren't given as values.", "The remaining notes are on the crystal's structure and ground state.", "The magnetic orders were compared without spin–orbit coupling, which is strong on Ir, and can change which is lowest.", "r²SCAN can choose the wrong magnetic order, or give one to a crystal that really has none."], "caution": "Some of these results are doubtful; see the notes after them.", "values": {"electron_mass_mₑ": null, "hole_mass_mₑ": null}, "structure": {"cell": {"a": 5.717, "c": 13.228}, "sites": [["La", "6c", 0, 0, 0.2511], ["Zn", "3a", 0, 0, 0], ["Ir", "3b", 0, 0, 0.5], ["O", "18f", 0.0047, 0.4197, 0.2487]], "relaxed_in": "r²SCAN", "starting_structure": "a calculated one from the Alexandria database"}, "ground_state": {"method": "r²SCAN", "program": "dft", "energy_above_hull_meV_per_atom": 25, "magnetic_order": "ferromagnetic", "kind_of_order_is_decided_in_this_method": false}, "notes_on_the_results": {"notes": ["Electrons, whose edge lies at a point near k = (0.36, 0.12, 0.64): 3.03 mₑ in the ab plane and 2.91 along c, with a harmonic mean of 2.99. Their density-of-states mass, that of one band with both spins which would hold as many carriers as all their valleys do, is 2.67 mₑ. At the edge's own wavevector, the next band of its spin lies 3.09 eV higher. Among the states within 0.1 eV of the edge, that vertical distance falls to about 2.66 eV. The other spin's edge lies about 2.21 eV higher.", "Holes, whose edge lies at a point near k = (0.31, 0.44, 0.19): 2.89 mₑ in the ab plane and 2.93 along c, with a harmonic mean of 2.91. Their density-of-states mass, that of one band with both spins which would hold as many carriers as all their valleys do, is 4.17 mₑ. At the edge's own wavevector, the next band of its spin lies 0.45 eV lower. Among the states within 0.1 eV of the edge, that vertical distance falls to about 0.19 eV. The other spin's edge lies about 0.13 eV lower.", "With a gap under 0.1 eV the masses are unsure, since a slight error in the levels could close it, or change a light mass greatly.", "The remaining notes are on the crystal's structure and ground state.", "Another structure of this formula, one from the Materials Project in space group P2_1/c, lies 13 meV per atom below the crystal.", "The magnetic order is undecided, since the lowest states are too close to rank with confidence.", "A distortion to a lower symmetry strains the crystal by up to 0.9% and shifts atoms by up to 0.04 Å, which is averaged out in the structure that is given.", "Without a U, the gap in r²SCAN of a compound with moments on an open d shell can be several times too narrow."]}, "run_times": {"this_property": ["r²SCAN single point with band energies, 6 runs (10 atoms, 9×9×9 k-mesh, spin-polarised): from 28 s (bands at 2 k-points) to 49 s (bands at 320 k-points) on 16 vCPUs (AMD EPYC), summing to 3.6 min.", "BoltzTraP2, band interpolation and Boltzmann transport (10 atoms, 5 bands, 749 irreducible k-points): 17 s on 4 vCPUs (Intel Xeon).", "Together these used 58 vCPU-minutes."]}}